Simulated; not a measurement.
{"formula": "ThPtSn", "space_group": "F-43m", "property": "orbital make-up of the electronic states", "method": {"name": "r²SCAN, with Löwdin's projections of the states", "program": "our DFT code", "known_error": "In our tests on 61 crystals, our DFT code and VASP agreed within 0.05 eV on a centre and 1 point on a share nine times in ten, but another choice of orbitals often changes a share by 10 to 60% of itself, and typically moves a centre by 0.1 eV, or by 0.3 for an early metal's d and 0.7 for a metal's p."}, "notes": ["Our DFT code projects the states on free atoms' orbitals, made orthogonal by Löwdin's method, and our own script averages over energy, so counts and shares are approximate.", "A shell's centre is the mean energy of the middle 80% of its filled states, over all its element's atoms, and its marks are the means around their 10% and 90% points. Its count includes its share of the bonds, so a formally empty shell has one too.", "Energies are from the valence-band top, and states are counted down to −12 eV, or −17 for Th 6d, Sn 5s and Sn 5p. A shell may have gaps between its marks, so its centre is a mean and needn't be a level. Weight in a distant band can pull a mark far out, and the centre too.", "The shares of the highest filled and the lowest empty state are means over any states that are degenerate with them. Those within 0.3 eV can differ, since a flatter band nearby can outweigh that state.", "In reality the 5f states of Th are much changed by spin–orbit coupling and by correlation, which are left out, so their figures are only a rough guide.", "The rest of the states lies in shells that aren't named, such as most elements' outer s, or in no orbital, as between the atoms. Most metals' empty p shells aren't projected on, so their neighbours' counts and shares take in part of that weight.", "The d shell of Th is wide enough to take in part of the neighbours' states, so its weight in the filled states can be too high.", "The f shell of Th is empty in the free atom, so its count is mixed in from other states, and its weight in the filled states depends much on the projection.", "r²SCAN puts the empty f levels of Th too low, so their share of the lowest empty states can be too high.", "The remaining notes are on the crystal's structure and ground state.", "In an intermetallic compound, boride, carbide or silicide of a transition metal, the gap in r²SCAN can be too wide as well as too narrow.", "With spin–orbit coupling a gap in r²SCAN is usually too narrow, so it needn't be nearer the real one than the gap without."], "structure": {"cell": {"a": 6.797}, "sites": [["Th", "4a", 0, 0, 0], ["Pt", "4c", 0.25, 0.25, 0.25], ["Sn", "4b", 0.5, 0.5, 0.5]], "relaxed_in": "r²SCAN", "starting_structure": "a calculated one from the Materials Project"}, "values": {"filled_shells": {"Th 6d": {"electrons_per_atom": 2.8, "centre_eV": -2.29, "lower_mark_eV": -5.9, "upper_mark_eV": -0.4}, "Th 5f": {"electrons_per_atom": 0.5, "centre_eV": -2.19, "lower_mark_eV": -4.4, "upper_mark_eV": -0.3}, "Pt 5d": {"electrons_per_atom": 8.8, "centre_eV": -3.41, "lower_mark_eV": -4.3, "upper_mark_eV": -2.1}, "Sn 5s": {"electrons_per_atom": 1.4, "centre_eV": -7.09, "lower_mark_eV": -8.1, "upper_mark_eV": -2.5}, "Sn 5p": {"electrons_per_atom": 2.8, "centre_eV": -2.05, "lower_mark_eV": -4.5, "upper_mark_eV": -0.3}}, "shares_within_0.3_eV_of_the_valence_band_top_percent": {"Sn 5p": 50, "Th 6d": 26, "Pt 5d": 9, "Th 5f": 7, "the rest": 6}, "shares_within_0.3_eV_of_the_conduction_band_bottom_percent": {"Th 6d": 31, "Sn 5p": 22, "Th 5f": 20, "Pt 5d": 18, "Sn 5s": 2, "the rest": 7}, "shares_of_the_highest_filled_state_percent": {"Th 6d": 71, "Sn 5p": 14, "Th 5f": 10, "the rest": 6}, "shares_of_the_lowest_empty_state_percent": {"Th 6d": 33, "Pt 5d": 23, "Sn 5p": 21, "Th 5f": 14, "Sn 5s": 1, "the rest": 7}}, "ground_state": {"method": "r²SCAN", "program": "our DFT code", "energy_above_hull_meV_per_atom": 0, "magnetic_order": "none"}, "notes_on_the_results": {"notes": ["These states are calculated without spin–orbit coupling, which would split Pt 5d, Sn 5p, Th 5f and Th 6d."]}, "run_times": {"this_property": ["Our DFT code, r²SCAN single point with density of states (3 atoms, 8×8×8 k-mesh, 14×14×14 k-mesh for the density of states): 8 s on 4 vCPUs (AMD EPYC)."]}}